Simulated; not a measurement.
{"formula": "GaN", "space_group": "P6_3mc", "property": "point defect", "of": {"defect": "Ni on Ga's site"}, "method": {"name": "HSE06 supercell at one k-point, with the atoms relaxed from where r²SCAN left them after a search in PBEsol, and corrected for its size", "program": "VASP 6.6.1, with our DFT code for the band gap and the permittivities, and pydefect 0.10.1 for the correction", "known_error": "Twelve levels of V to Ni in five semiconductors, none an oxide or halide, lay 0.2 eV too near the valence band on average and up to 0.75; those tests had no relaxation in the hybrid. This method failed a later check on 3d metals on a host atom's site, though it would have passed without the cases in Ge. It missed 10 of 29 measured levels, and we allowed at most a fifth. With each missed one put at a band edge, it was off by 22% of the gap on average, and a guess of mid-gap by 22%. That leaves out 16 more, which it hadn't settled or hadn't been run for. Of the 14 in hosts other than Ge it missed 1, and was off by 9%, against that guess's 22%."}, "notes": ["Charges from +3 to −3 were calculated, in a supercell of 72 atoms whose images lie 9.5 Å apart. There, at one mean-value k-point, away from Γ, VASP relaxed 39 defect structures with PBEsol, and then, with r²SCAN, the best at each charge that the defect held. A relaxation stops, often at its first step in the second functional, once it is predicted to gain under 4 meV more in the first or 8 meV in the second, and that gain is counted. One that runs out of steps may have up to 50 meV left. The size correction (after Kumagai and Oba) uses a static permittivity of 9.6 to 10.6 by axis.", "VASP then relaxed the perfect cell and eight of the defect's structures in HSE06, on the same lattice. The perfect cell's atoms hardly moved. The valence-band top is the perfect cell's highest level, moved by r²SCAN's step from its k-point to the true top, and the gap of 3.2 eV is HSE06's by our DFT code.", "Where Ni has a partly filled d or f shell, its levels are less sure, since its starting structures and spins come from semilocal functionals, and a hybrid too can misplace such a shell.", "Only the nearest neighbours are listed, so longer bonds may be left out.", "The remaining notes are on the crystal's structure and ground state.", "The gap in r²SCAN is typically 20 to 30% too narrow, by our tests."], "caution": "Some of these results are doubtful; see the notes after them.", "structure": {"cell": {"a": 3.183, "c": 5.183}, "sites": [["Ga", "2b", "1/3", "2/3", 0], ["N", "2b", "1/3", "2/3", 0.3768]], "relaxed_in": "r²SCAN", "starting_structure": "a calculated one from the Materials Project"}, "values": {"host_band_gap_eV": 3.2, "stable_charges": [0, -1], "transition_levels": [{"charges": "0/-1", "above_valence_band_eV": 1.72, "below_conduction_band_eV": 1.47}], "capture_of_a_carrier": {"charge_before": -1, "captures": "hole", "zero_phonon_line_eV": 1.72, "relaxation_energy_eV": 0.5, "mean_phonon_energy_meV": 71, "huang_rhys_factor": 7.0, "classical_barrier_to_nonradiative_capture_eV": 0.76, "emission_peak_if_radiative_eV": 1.23, "emission_width_at_300_K_eV": 0.47}}, "ground_state": {"method": "r²SCAN", "program": "our DFT code", "energy_above_hull_meV_per_atom": 0, "magnetic_order": "none"}, "notes_on_the_results": {"notes": ["With r²SCAN, VASP also ran the states that are stable or nearly so in a larger supercell, of 140 atoms whose images lie 12.2 Å apart, but at a charge of +1, a carrier that was held in the first cell didn't stay localised there. So they all keep the first cell's energies, of which that state's is less sure than usual.", "As the Fermi level rises through the gap, the defect's charge goes from 0 to −1. (0/−1) lies 1.72 eV above the valence-band top and 1.47 eV below the conduction-band bottom. No positive state was found to be stable in the gap (though the crossing (+1/0) lies only 0.03 eV inside the valence band).", "Counting from the valence-band top, the study from r²SCAN's energies, in the same gap, has (+1/0) at 0.44 eV; (0/−1) at 2.11 eV. Not all of that study's levels are settled.", "At a charge of −1, with two unpaired electrons and 88% of the atoms' spin on one Ni, it has 4 N at 2.01 Å, where Ga had 4 N at 1.95 Å. At a charge of 0, with three unpaired electrons and 69% of the atoms' spin on one Ni, it has 4 N at 1.94 Å, where Ga had 4 N at 1.95 Å.", "In HSE06 some of the charge is in a band at a charge of +2, so that state is left out.", "The defect's own relaxation in HSE06 gained 0.06 eV at +3, 0.01 eV at +1, 0.00 eV at 0, 0.02 eV at −1, 0.12 eV at −2 and 0.05 eV at −3.", "At a charge of −1 the defect can capture a hole from the valence-band top, which frees 1.72 eV. The atoms then move, by 1.1 amu^½ Å in mass-weighted distance, and give 0.50 eV to phonons, so the emission peaks at 1.23 eV. Of that relaxation, 0.17 eV is the correction for the cell's size, mostly for the ions' polarisation beyond it. The motion and its forces are only those within the cell. By the forces that set off that motion, the phonons' mean energy is 71 meV, and so the Huang–Rhys factor is 7.0. That makes the band 0.44 eV wide at half its height in the cold, and 0.47 eV at 300 K. The two states' parabolas cross 0.76 eV up, which is the classical barrier to capture without light. Any error in HSE06's gap passes into these energies. Stiff modes rule the phonons' mean energy, so the Huang–Rhys factor is a lower bound. This isn't the light of a transition within Ni's own d or f shells, which wasn't calculated. In our one test, HSE06 put the emission of C in GaN 0.6 eV too low.", "HSE06 often makes so wide a gap too narrow, by a few tenths of an eV or, in the widest, by over 2 eV, so levels may lie further from one edge or both than is given, and one just inside the true gap may be missed.", "The functionals r²SCAN and HSE06 agree that this defect can turn negative (an acceptor level), and that it is stable at a charge of 0 and −1. A level counts here however deep it is, and needn't dope the crystal. Further charges may be stable in r²SCAN. The defect has no settled list of charges in DD-RSH-CAM. The one level that can be compared is (0/−1): r²SCAN and HSE06 put it 66% and 54% of the way up their gaps, and differ by 12% of the gap. Levels that aren't settled in DD-RSH-CAM are left out of this comparison, and the functionals may differ more on those. These results aren't independent: each hybrid starts from r²SCAN's structures and spins and tries no other charge, and r²SCAN takes HSE06's band edges.", "Across a series of dopants on Ga's site in this crystal, r²SCAN, HSE06 and DD-RSH-CAM mostly agree on the trend of the levels that all three give as values. Among 13 dopants, 24 pairs of those levels have the same charges and lie at least 5% of the gap apart in some functional, and all three put 23 of these pairs in the same order. That leaves out any level that one of them doesn't settle, on which they may agree less. On whether a dopant can turn positive, negative, both or neither anywhere in the gap, they agree for 11 of the 13 whose stable charges all three give."]}, "run_times": {"this_property": ["Our DFT code, r²SCAN single point (4 atoms, 245 k-points): 5 s on 4 vCPUs (AMD EPYC).", "Our DFT code, HSE06 single point (4 atoms, 245 k-points): 9 s on 16 vCPUs (AMD EPYC).", "Our DFT code, r²SCAN single point with band energies (4 atoms, 486 k-points, bands at 4 k-points): 3 s on 4 vCPUs (AMD EPYC).", "Our DFT code, r²SCAN DFPT Γ-point phonons, permittivity and Born charges with their ground state (4 atoms, 486 k-points, further k-points of its own for the field's response): 17 s on 4 vCPUs (AMD EPYC).", "pydefect, finite-size charge corrections, 53 runs: 2 to 3 s each on 4 vCPUs, summing to 1.9 min.", "Its runs, timed or not, include those on the perfect crystal, and the semilocal search for the defect's structures."]}}